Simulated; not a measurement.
{"step": "Rh(C2H4)2(Cp)* → Rh(C2H4)(Cp)* + C2H4*", "covered_by": "NH*, 9 in the cell, or 5.7 a nm²", "abbreviations": {"Cp": "cyclopentadienyl, C5H5"}, "face": "Rh(111)", "about": "Part of a network of reactions for the thermal atomic layer deposition of Rh on itself. The slab was cut from the crystal at rev-vdW-DF2's lattice (a = 3.811 Å), and is 6.6 Å thick, with its lowest 50% of atoms held. In rev-vdW-DF2's tests of this slab with Cl, CO and an adatom, a finer k-mesh than the energies' moved an energy of adsorption by up to 0.01 eV (0.6%), a wider cell (where the site was the same) by 0.04 eV (2.1%), and more held layers by 0.06 eV (3.0%), where the percentages are of those energies' mean size. The clean slab has no moment in rev-vdW-DF2, but r²SCAN+rVV10 has a magnetic state that is 3 meV an atom lower, which isn't used.", "method": "Plane-wave PAW DFT in our DFT code. rev-vdW-DF2 made the structures and vibrations, from starts that learned potentials proposed, and r²SCAN+rVV10, optB88-vdW and RPBE are single points on those structures. optB88-vdW is close kin to rev-vdW-DF2, so their agreement shows little. RPBE has no dispersion, so it binds large fragments too weakly, to the slab and to each other. A star marks what is adsorbed. Energies are electronic, with no zero-point energy unless they say so. PET-MAD ran with D3 dispersion. The slab is Rh100, with its lowest 50 atoms held, in a cell of 1.57 nm² by 27.5 Å, with a dipole correction. Its k-mesh is 2×2 shifted for structures and 3×3 for energies, which are extrapolated from a Gaussian smearing of 0.2 eV. Each energy had a search for lower electronic states. rev-vdW-DF2's also tested for a magnet, and the other methods have spin only where it found one. In a bond or a structure the slab's atoms are marked (s) and the layer's (l), and z is from the slab's highest atom under the layer alone. Atoms count as bonded within 1.22 times the sum of their covalent radii plus 0.1 Å, and hollows of different stacking aren't told apart. Wavenumbers are with the slab held still, so by the reduced mass the stretch of a bond to one of its atoms is too low, by up to about half where that atom is much the lighter. The layer is held still too, so the stretch of a heavy atom's bond to one of its light atoms can be several times too low. The layer's copies are spectators, and whatever the equation names is added to them. Every structure has that same count, which stay whole on the slab but are arranged anew, and its energy is taken against the layer alone, as its own search arranged it, which needn't be the lowest way. What is added can squeeze the spectators into the rest of a small cell, which can cost more than on a wide face at this coverage. Only a metal atom that is added, bare or in a complex, may bond to spectators, and not if one of its ligands is their like. Any other bond to one counts as another species, and so as another step. Whether such a layer would form, or last at a process's temperature, isn't tested here. Each reactant and product is at its lowest found, in a cell of its own with the whole layer. But Rh(C2H4)2(Cp)* was sought by landing the free molecule, so a lower form may lie behind a barrier. A path may pass through such a form, and the values still count from the given one.", "the_layer_alone_in_rev-vdW-DF2": {"copies_by_their_bonds": {"N to 3 Rh": 9}}, "search": "The learned potential PET-MAD began 32 scans, tried tops in 112 further arrangements of the spectators, and refined the lowest. DFT tried 3 of its lowest paths, and a lower one may exist. Moves between sites, of the spectators too, are taken to be faster than the step.", "known_errors": ["Against 15 barriers of small molecules on Ru, Rh, Ir and NiAl, derived from measurements (three are those of functionals that match molecular beams, one of them RPBE), the mean absolute error was 0.41 eV (46% of the mean size) in rev-vdW-DF2, 0.50 (55%) in r²SCAN+rVV10, 0.35 (39%) in optB88-vdW and 0.16 (18%) in RPBE. On average rev-vdW-DF2 put the 7 from the gas 0.56 eV (77%) too low, the 5 splittings on the surface 0.29 eV (31%) too low and the 3 recombinations 0.28 eV (22%) too high. In rev-vdW-DF2, 29 differences between them of over 0.2 eV (0.87 on average) were 58% off, and 86% had the right sign. So rev-vdW-DF2 missed our pass mark (0.2 eV and 25%, with differences under 50% off and 85% right in sign). RPBE met it. Trends between faces are barely tested. No measured case had a halogen, a precursor or a large ligand, or was on Mo or a silicide.", "In all 26 whole reactions that were checked against tabulated enthalpies (of metal halides, carbonyls and RuO₄), all four methods put the way from the gaseous precursor to the film too far uphill, by a mean 1.6 to 1.9 eV a molecule (47% to 57% of the mean size). Their spread doesn't show this error, and how it's shared among the steps is unknown.", "That check is of clean faces. Among spectators only two values were checked, water's binding among O on Ru and CO's barrier to burning among O on Rh (with 0.44 of a layer, against the measured 0.5), and the mean absolute error was 0.18 eV (20% of the mean size) in rev-vdW-DF2, 0.33 (37%) in r²SCAN+rVV10, 0.18 (21%) in optB88-vdW and 0.27 (30%) in RPBE. These are too few for a pass.", "A lower arrangement may exist. A fragment that is no step's reactant has seldom had such a start.", "Of 161 random states and tops on covered faces, a search twice as long from another seed found one lower by over 0.1 eV for 29 (18%), by 1.12 eV at most, and only a higher one for 25. It found one for 1 of the 2 that had none.", "In 14 random cases with no spin in the narrower cells, VASP's r²SCAN+rVV10 gave the saddles' heights over their two ends within 0.008 eV of this program's on average (1.0% of their mean size), and 0.04 eV at worst."], "outcome": "The top is a saddle that was converged on DFT's forces, with a negative curvature along its mode. DFT relaxations from its two sides gave the structures before and after it. Those could stop at 0.05 eV/Å, so either may be a shelf and no true minimum.", "top_above_the_reactants_eV": {"covered": {"rev-vdW-DF2": 1.62, "r²SCAN+rVV10": 1.68, "optB88-vdW": 1.52, "RPBE": 1.53, "range": "0.16 eV, 10% of their mean size (0.16 eV without RPBE)"}, "clean": {"r²SCAN+rVV10": 1.58, "optB88-vdW": 1.51, "RPBE": 1.5}}, "top_above_the_free_molecule_eV": {"covered": {"rev-vdW-DF2": 0.76, "r²SCAN+rVV10": 0.62, "optB88-vdW": 0.48, "RPBE": 1.71, "range": "1.23 eV, 138% of their mean size (0.28 eV without RPBE)", "signs": "agree"}, "clean": {"r²SCAN+rVV10": -0.19, "optB88-vdW": 0.13, "RPBE": 1.76}}, "rise_of_the_top_from_the_clean_face_eV": {"r²SCAN+rVV10": 0.82, "optB88-vdW": 0.35, "RPBE": -0.05, "signs": "differ, but only by RPBE's"}, "rates": {"about": "By transition-state theory, at kT/h over the highest in free energy of the top and the two sides, with no tunnelling, diffusion or count of equivalent paths. Where two fragments meet, a constant is per site, and is to be multiplied by both coverages. The adsorbate's atoms vibrate harmonically on a rigid slab, with imaginary modes and those under 50 cm⁻¹ raised to that, which understates the entropy of what is loosely bound. They leave out the layer's own vibrations and the entropy of its arrangements. The products apart have no energy here, so no rise to them is counted.", "°C": [200, 300, 400], "forward": {"rev-vdW-DF2_zero_point_change_to_the_top_eV": -0.11, "rev-vdW-DF2_prefactor_over_the_top_at_300_°C_per_s": "2.1e+14", "log10_rate_constant_per_s": {"rev-vdW-DF2": [-1.9, 1.0, 3.1], "r²SCAN+rVV10": [-2.5, 0.5, 2.7], "optB88-vdW": [-0.8, 2.0, 3.9], "RPBE": [-0.9, 1.9, 3.8], "range": [1.7, 1.5, 1.2], "range_without_RPBE": [1.7, 1.5, 1.2]}}, "from_the_gas": {"about": "Of an ideal gas that is trapped at every collision, and then either leaves or takes this step, on 15 sites a nm². It assumes a free way to where the path begins, which may be a ready hole in the layer, so the real chance may be orders of magnitude lower.", "collisions_per_site_and_s_at_10_Pa": [5400.0, 4900.0, 4500.0], "log10_chance_per_collision_if_the_way_in_is_free": {"rev-vdW-DF2": [-11.0, -9.5, -8.4], "r²SCAN+rVV10": [-9.6, -8.3, -7.3], "optB88-vdW": [-8.1, -7.0, -6.3], "RPBE": [-21.2, -17.8, -15.5], "range": [13.1, 10.8, 9.2], "range_without_RPBE": [2.9, 2.5, 2.1]}}}, "in_rev-vdW-DF2": {"apart": {"Rh(C2H4)2(Cp)*": "it lies clear of the slab"}, "along_the_path": {"before": {"eV_against_the_top_on_the_structures_mesh": -1.59, "parting_Rh1–C5_Å": 2.13, "bonded": "it lies clear of the slab"}, "top": {"eV_against_the_top_on_the_structures_mesh": 0.0, "parting_Rh1–C5_Å": 3.45, "bonded": "it lies clear of the slab"}, "after": {"eV_against_the_top_on_the_structures_mesh": -0.87, "parting_Rh1–C5_Å": 4.66, "bonded": "no bond to the slab; Rh to a spectator's N"}}, "at_the_top": {"bonds_to_the_slab_Å": "none, and the nearest contact is 2.91 Å", "own_bonds_Å": {"C2–C5": 1.34, "Rh1–C8": 2.1, "Rh1–C11": 2.09, "C8–C11": 1.43, "Rh1–C14": 2.31, "Rh1–C16": 2.28, "C14–C16": 1.45, "Rh1–C18": 2.28, "C16–C18": 1.41, "Rh1–C20": 2.09, "C18–C20": 1.44, "Rh1–C22": 2.19, "C14–C22": 1.41, "C20–C22": 1.47}, "bader_charge_e": -0.03, "bader_charges_e": {"Rh1": 0.41, "C2": -0.07, "C5": -0.07, "C8": -0.15, "C11": -0.13, "C14": -0.09, "C16": -0.12, "C18": -0.09, "C20": -0.08, "C22": -0.07}, "work_function_eV": {"the_layer_alone": 3.68, "with_it": 3.71}, "wavenumbers_cm-1": "46i 31 36 49 54 55 72 74 88 96 117 131 143 156 219 281 295 377 448 457 560 566 689 737 770 784 791 801 814 824 844 881 901 913 926 932 941 951 993 1026 1029 1033 1094 1162 1183 1207 1235 1303 1330 1344 1371 1406 1416 1429 1454 1612 2956 2995 2997 3025 3038 3060 3074 3085 3108 3119 3120 3135 3150", "to_the_nearest_spectators_Å": ["H4–H(l) 2.49", "Rh1–H(l) 2.59", "Rh1–H(l) 2.74"], "structure_Å": "Rh1 0.00 0.00 3.97; C2 2.79 -2.67 3.51; H3 2.27 -3.44 4.09; H4 3.02 -2.90 2.46; C5 3.11 -1.49 4.04; H6 3.65 -0.74 3.45; H7 2.88 -1.24 5.08; C8 -1.49 -1.46 3.75; H9 -2.51 -1.12 3.95; H10 -1.37 -1.97 2.79; C11 -0.62 -1.79 4.84; H12 0.14 -2.57 4.70; H13 -0.97 -1.69 5.88; C14 1.42 1.63 4.78; H15 2.47 1.49 5.03; C16 0.91 2.03 3.48; H17 1.51 2.22 2.59; C18 -0.50 2.18 3.55; H19 -1.14 2.53 2.74; C20 -0.89 1.68 4.84; H21 -1.91 1.65 5.23; C22 0.32 1.40 5.62; H23 0.35 1.09 6.66; H(l) 4.36 -4.98 2.17; H(l) 1.76 -0.34 2.11; H(l) -2.02 0.32 2.15"}}, "notes": ["Rh(C2H4)2(Cp)* is bound differently on the clean face (C to 1 Rh (×5)), so the two faces' values are of unlike states.", "In RPBE the reactant lies above the free molecule at this structure, so barriers and rates from that state mean little there."], "run_times": ["a search for a fragment's layers with the learned potential PET-MAD (162 atoms): 2,649 s on 16 vCPUs (AMD EPYC).", "anneals by molecular dynamics, and relaxations with a learned potential, and not DFT (118 atoms): 111 s on one shared H100.", "relaxations with a learned potential, and not DFT (118 atoms): 1 s on one shared H100.", "rev-vdW-DF2 relaxation of a slab in our DFT code, 4 runs (118 atoms): 83 to 121 s each on 16 vCPUs (AMD EPYC).", "rev-vdW-DF2 single point on a slab in our DFT code, with a search for lower electronic states, 4 runs (118 to 141 atoms): 78 to 1,880 s each on 16 vCPUs (AMD EPYC, Intel Xeon).", "a search for a fragment's poses with the learned potential PET-MAD (123 atoms): 1,338 s on 16 vCPUs (AMD EPYC).", "a search for a step's saddles with the learned potential PET-MAD, 2 runs (123 to 141 atoms): 4,425 to 6,759 s each on 16 vCPUs (AMD EPYC, Intel Xeon).", "a search for a fragment's poses among spectators with the learned potential PET-MAD (141 atoms): 564 s on 16 vCPUs (AMD EPYC).", "rev-vdW-DF2 search for a saddle and its ends in our DFT code, with the learned potential PET-MAD choosing the steps (141 atoms): 7,875 s on 16 vCPUs (Intel Xeon).", "r²SCAN+rVV10 single point on a slab in our DFT code, with a search for lower electronic states, 2 runs (118 to 141 atoms): 411 to 948 s each on 16 vCPUs (AMD EPYC, Intel Xeon).", "optB88-vdW single point on a slab in our DFT code, with a search for lower electronic states, 2 runs (118 to 141 atoms): 146 to 148 s each on 16 vCPUs (AMD EPYC).", "RPBE single point on a slab in our DFT code, with a search for lower electronic states, 2 runs (118 to 141 atoms): 116 to 118 s each on 16 vCPUs (AMD EPYC).", "rev-vdW-DF2 force constants of an adsorbate by finite differences in our DFT code, 4 runs (141 atoms): 1,606 to 2,124 s each on 16 vCPUs (AMD EPYC, Intel Xeon)."]}